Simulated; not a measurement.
{"formula": "Mg2SnO4", "space_group": "Imma", "property": "elastic stiffness", "method": {"name": "r²SCAN, from the stresses under strains of about 1% with the atoms relaxed, at 0 K", "program": "dft", "known_error": "In our tests of r²SCAN on semiconductors and insulators without moments, the bulk modulus was typically 6% from the measured one (167 crystals), and the shear modulus 4%, mostly too high (57)."}, "notes": ["The constants are the independent ones, in Voigt's notation, with x along a and y in the plane of a and b.", "The first three moduli are a polycrystal's, as Hill's means of Reuss's and Voigt's bounds, and they give the sound speeds and the Debye temperature. The hydrostatic bulk modulus is a single crystal's, in the limit of zero pressure. The minimum conductivity is Cahill's estimate of what vibrations alone would carry in the same solid fully disordered, at high temperature, and isn't the crystal's.", "An elastically stable crystal can still have unstable vibrations.", "The values leave out spin–orbit coupling.", "The remaining notes are on the crystal's structure and ground state.", "The gap in r²SCAN is typically 20 to 30% too narrow, by our tests."], "caution": "The crystal's structure or ground state is in some doubt; see the notes after the results.", "structure": {"cell": {"a": 6.046, "b": 6.216, "c": 8.596}, "sites": [["Mg", "4c", 0.25, 0.25, 0.25], ["Mg", "4e", 0, 0.25, 0.6371], ["Sn", "4a", 0, 0, 0], ["O", "8h", 0, 0.0181, 0.2357], ["O", "8i", 0.2334, 0.25, 0.0037]], "relaxed_in": "r²SCAN", "starting_structure": "a calculated one from the Materials Project"}, "values": {"bulk_modulus_GPa": 147, "shear_modulus_GPa": 74.9, "young_modulus_GPa": 192, "poisson_ratio": 0.28, "elastically_stable": true, "elastic_constants_GPa": {"C11": 235, "C12": 67.6, "C13": 110, "C22": 301, "C23": 114, "C33": 207, "C44": 104, "C55": 89.0, "C66": 51.9}, "density_g_per_cm3": 4.76, "hydrostatic_bulk_modulus_GPa": 146, "bulk_modulus_bounds_GPa": [146, 147], "shear_modulus_bounds_GPa": [70.8, 79.0], "universal_anisotropy_index": 0.59, "bulk_over_shear_modulus": 1.96, "young_moduli_along_x_y_z_GPa": [176, 238, 131], "linear_compressibilities_along_x_y_z_per_TPa": [2.59, 1.8, 2.47], "longitudinal_sound_speed_km_per_s": 7.2, "transverse_sound_speed_km_per_s": 3.97, "mean_sound_speed_km_per_s": 4.42, "debye_temperature_K": 583, "minimum_lattice_thermal_conductivity_W_per_m_K": 1.6}, "measured": ["Measured on Mg2SnO4 (Fd-3m): density 4.74 g/cm³.", "Measured on Mg2SnO4 (spinel, Fd-3m): longitudinal speed of sound 6.83 km/s (polycrystal).", "Measured on Mg2SnO4 (spinel, Fd-3m): transverse speed of sound 3.91 km/s (polycrystal)."], "ground_state": {"method": "r²SCAN", "program": "dft", "energy_above_hull_meV_per_atom": 10, "magnetic_order": "none"}, "notes_on_the_results": {"notes": ["The remaining notes are on the crystal's structure and ground state.", "The crystal lies 10 meV per atom above another structure of this formula, one from Alexandria in space group P4_122."]}, "run_times": {"this_property": ["r²SCAN relaxation in a fixed cell for the elastic constants, 7 runs (14 atoms, 5×5×5 k-mesh): from 7 s (1 step) to 11 s (4 steps) on 16 vCPUs (AMD EPYC), summing to 68 s."]}}